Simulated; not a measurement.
{"formula": "Ag2CdSiSe2S2", "space_group": "C2", "property": "point defect", "of": {"defect": "Se vacancy"}, "method": {"name": "r²SCAN supercell at one k-point, searched from several starting structures in PBEsol, corrected for its size, and set against HSE06's band edges", "program": "VASP 6.6.1, with our DFT code for the band edges and the permittivity, and pydefect 0.10.1 for the correction", "known_error": "Seven anion vacancies' levels were 0.6 eV from measured ones on average; formation energies were 0.5 eV off for Schottky and Frenkel pairs, nearly all in halides, and a like calculation of neutral oxygen vacancies was 0.8 eV off."}, "notes": ["Charges from +2 to 0 were calculated, in a supercell of 48 atoms whose images lie 10.8 Å apart. There, at one mean-value k-point, away from Γ, VASP relaxed eight defect structures with PBEsol, and then, with r²SCAN, the best at each charge that the defect held. A relaxation stops, often at its first step in the second functional, once it is predicted to gain under 4 meV more in the first or 8 meV in the second, and that gain is counted. One that runs out of steps may have up to 50 meV left. The size correction (after Kumagai and Oba) uses a static permittivity of 8.7 to 10.2 by axis.", "Only the nearest neighbours are listed, so longer bonds may be left out.", "The remaining notes are on the crystal's structure and ground state.", "r²SCAN puts Cu's and Ag's filled d levels too high, so such a compound's gap is typically 0.6 to 1.1 eV too narrow, and can close."], "caution": "Some of these results are doubtful; see the notes after them.", "values": {"host_band_gap_eV": 1.72, "stable_charges": null, "transition_levels": [{"charges": "+2/0", "above_valence_band_eV": 0.6, "below_conduction_band_eV": 1.11}], "formation_energy_with_fermi_level_at_valence_band_top_eV": {"+2": 0.88, "+1": 1.82, "0": 2.08}, "formation_energy_with_fermi_level_in_mid_gap_eV": 2.08, "growth_for_these_energies": {"favours_the_defect": "most", "chemical_potentials_from_elements_at_0_K_eV": {"Se": -0.45}, "in_equilibrium_with": ["the phases into which the crystal would decompose, in its place", "elemental Ag", "solid CdSe from the Materials Project", "solid SiS₂ from the Materials Project", "solid Ag₈SiSe₆ from Alexandria", "solid Ag₂CdSiS₄ (structure by analogy)"]}, "opposite_growth": {"chemical_potentials_from_elements_at_0_K_eV": {"Se": -0.03}, "in_equilibrium_with": ["the phases into which the crystal would decompose, in its place", "solid CdSe from the Materials Project", "solid SiS₂ from the Materials Project", "solid Ag₈SiSe₆ from Alexandria", "solid Ag₂CdSiS₄ (structure by analogy)", "solid AgSe₂ (structure by analogy)"], "adds_to_formation_energy_eV": 0.43}, "capture_of_a_carrier": {"charge_before": 1, "captures": "hole", "zero_phonon_line_eV": 0.94, "relaxation_energy_eV": 0.49, "mean_phonon_energy_meV": 24, "huang_rhys_factor": 20.1, "classical_barrier_to_nonradiative_capture_eV": 0.11, "emission_peak_if_radiative_eV": 0.46, "emission_width_at_300_K_eV": 0.39}}, "structure": {"cell": {"a": 13.061, "b": 5.675, "c": 5.685, "beta": 115.06}, "sites": [["Ag", "4c", 0.2498, 0, 0.2875], ["Cd", "2a", 0, 0.5184, 0], ["Si", "2b", 0, 0.0255, 0.5], ["Se", "4c", 0.1207, 0.7959, 0.8344], ["S", "4c", 0.1065, 0.2337, 0.3819]], "relaxed_in": "r²SCAN", "starting_structure": "a calculated one from the Open Quantum Materials Database"}, "ground_state": {"method": "r²SCAN", "program": "our DFT code", "energy_above_hull_meV_per_atom": 33, "magnetic_order": "none"}, "notes_on_the_results": {"notes": ["Aligned by the mean electrostatic potential, HSE06's valence-band top lies 0.44 eV below r²SCAN's, and its conduction-band bottom 0.20 eV above r²SCAN's, whose gap is 1.08 eV with the supercell's settings. Unless it is said below, a deep level stays put while those edges move, so its depth changes by that edge's shift.", "The level (+2/0) takes more than one electron at once (negative U), and there the charge +1 lies 0.34 eV higher.", "At a charge of +2, its nearest Si (at first 2.29 Å away) moves about 0.7 Å outwards, its 2 nearest Ag (at first 2.67 Å away) move about 0.65 Å outwards, and its nearest Cd (at first 2.67 Å away) moves about 0.75 Å outwards. At a charge of 0, one Cd atom nearby moves 1.2 Å towards the site, and then has 1 Si at 2.62 Å, 1 S at 2.68 Å, 1 Se at 2.74 Å and 2 Ag at 3.48 to 3.52 Å.", "These energies put the crystal 33 meV per atom above its competing phases of other formulas, so it is taken as level with them, which narrows the chemical potentials' range or fixes them.", "At a charge of +1 the defect can capture a hole from the valence-band top, which frees 0.94 eV. The atoms then move, by 5.4 amu^½ Å in mass-weighted distance, and give 0.49 eV to phonons, so the emission peaks at 0.46 eV. By the forces that set off that motion, the phonons' mean energy is 24 meV, and so the Huang–Rhys factor is 20. That makes the band 0.26 eV wide at half its height in the cold, and 0.39 eV at 300 K. The two states' parabolas cross 0.11 eV up, which is the classical barrier to capture without light. Any error in HSE06's gap passes into these energies. This capture is at the level (+2/+1), 0.94 eV above the valence-band top and 0.77 eV below the conduction-band bottom. That isn't among the levels above, since the state at a charge of +1 misses being stable by 0.34 eV where it comes nearest. In that state, with one unpaired electron and 49% of the atoms' spin on one Si and one S, one Si atom nearby moves 1.2 Å away from the site, and then has 2 S at 2.15 Å and 1 Se at 2.30 Å. Stiff modes rule the phonons' mean energy, so the Huang–Rhys factor is a lower bound. In our tests in GaN, this method's emission peaks were 0.15 to 0.9 eV too low.", "No run was made at a negative charge, since the search stops where PBEsol shows no level of the defect's own for more electrons, so such a state isn't ruled out.", "These further numbers aren't settled. At a charge of +1 the search for a trapped electron found one that is bound by 0.90 eV, but only 23% of it lies on its leading atom. The distortion that traps the electron costs 0.67 eV, so that its light would peak at 0.15 eV.", "A separate search, for the crystal's doping limits, found this defect lower, with a formation energy at the valence-band top of 3.46 eV at a charge of −1 and 5.17 eV at −2. So which charges are stable isn't settled, nor is any level or energy that this undercuts.", "These numbers aren't settled, and are only for information. The charges that came out stable are +2 and 0."]}, "run_times": {"this_property": ["Our DFT code, r²SCAN single point (8 atoms, 48 k-points): 9 s on 4 vCPUs (Intel Xeon 6975P-C).", "Our DFT code, HSE06 single point with band energies (8 atoms, 75 k-points, bands at 2 k-points): 75 s on 16 vCPUs (AMD EPYC).", "Our DFT code, r²SCAN single point with band energies (8 atoms, 5×5×5 k-mesh, bands at 4 k-points): 21 s on 4 vCPUs (AMD EPYC).", "Our DFT code, r²SCAN DFPT Γ-point phonons, permittivity and Born charges with their ground state (8 atoms, 128 k-points, further k-points of its own for the field's response): 4.7 min on 16 vCPUs (Intel Xeon).", "pydefect, finite-size charge corrections, 16 runs: 2 to 5 s each on 4 vCPUs (AMD EPYC), summing to 49 s.", "Its runs, timed or not, include those on the perfect crystal, and any on an element, but not those behind its hull of competing phases."]}}